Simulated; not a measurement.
{"formula": "ZrTa2Ga", "space_group": "Cmcm", "property": "Bader charges", "method": {"name": "r²SCAN, with Bader's analysis of the density", "program": "our DFT code", "known_error": "In our tests on over 100 crystals, our DFT code's and VASP's mean charges of an element differed by 0.01 e in the median, and by about 0.3 e at most, in perchlorates, where our DFT code's match a calculation with all the electrons."}, "notes": ["A Bader charge is not an oxidation state: in a salt it's usually smaller, and in an alloy it also counts how the atoms share the space.", "Our own script averages the atoms' charges, and gives any maximum of the density on a bond between two like atoms of a non-metal or metalloid to those atoms.", "Electrons between the atoms, as in an electride, count as an atom's unless the density has a maximum there.", "The values leave out spin–orbit coupling."], "caution": "The crystal's structure or ground state is in some doubt; see the notes after the results.", "structure": {"cell": {"a": 3.531, "b": 19.891, "c": 4.273}, "sites": [["Zr", "4c", 0, 0.1949, 0.25], ["Ta", "4c", 0, 0.5633, 0.25], ["Ta", "4c", 0, 0.9458, 0.25], ["Ga", "4c", 0, 0.3385, 0.25]], "relaxed_in": "r²SCAN", "starting_structure": "a calculated one from the Alexandria database"}, "values": {"mean_charges_e": {"Zr": 1.31, "Ta": 0.08, "Ga": -1.48}, "mean_basin_volumes_Å3": {"Zr": 16.7, "Ta": 18.0, "Ga": 22.3}}, "ground_state": {"method": "r²SCAN", "program": "our DFT code", "energy_above_hull_meV_per_atom": 45, "magnetic_order": "none"}, "notes_on_the_results": {"notes": ["The remaining notes are on the crystal's structure and ground state.", "The crystal's relaxation moved far from the starting structure."]}, "run_times": {"this_property": ["Our DFT code, r²SCAN single point with Bader charges (8 atoms, 640 k-points): 49 s on 4 vCPUs (AMD EPYC)."]}}